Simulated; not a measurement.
{"formula": "BaSrYNbO6", "space_group": "P-1", "property": "Seebeck coefficient against doping and temperature", "of": {"carriers": "holes"}, "method": {"name": "Boltzmann equation at a constant relaxation time, on HSE06's bands with spin–orbit coupling, as our own script fitted them to its levels and r²SCAN's", "program": "The DFT code and BoltzTraP2 26.3.1", "known_error": "In our only tests with gaps over 1 eV in r²SCAN, on three oxides and TiCoSb, whose gaps reach 2.2 eV, it fell short of all 14 measured coefficients, typically by a third. Our checks add no k-points between the lines that a note describes, so a value can occasionally be off by several times what they show, above all where many bands cross near an edge, as in a supercell."}, "notes": ["Each mass is that of one parabolic band with as many holes and the same conductivity or Seebeck coefficient.", "The values without an axis are for grains of all orientations side by side. In so low a symmetry the axes are the conductivity's principal ones, which are found anew at each doping and temperature.", "While one sign of carrier conducts, the coefficient depends on how the relaxation time changes with energy, and not on its length. The second set of values has scattering in proportion to the density of states, which in doped crystals missed measurements by more, nearly always falling short, and sometimes had the wrong sign.", "Doping only moves the Fermi level in the static crystal's bands, which is crude at 10²¹ per cm³. Phonon drag and polarons are left out, and whether the crystal can be so doped or so heated isn't calculated.", "The remaining notes are on the crystal's structure and ground state.", "In a wide-gap oxide of Ti, V, Nb, Ta, Mo or W, the gap in r²SCAN is typically 0 to 15% below the measured edge of absorption, by our tests."], "caution": "Some of these results are doubtful; see the notes after them.", "values": {"net_doping_per_cm3": [1e+18, 1e+19, 1e+20, 1e+21], "seebeck_coefficient_microvolt_per_K": {"300 K": [782, 583, 386, 197], "600 K": [848, 649, 451, 254], "900 K": [886, 688, 489, 292]}, "seebeck_coefficient_with_scattering_by_density_of_states_microvolt_per_K": {"300 K": [723, 525, 330, 154], "600 K": [818, 620, 422, 229], "900 K": [868, 670, 472, 276]}, "seebeck_coefficient_by_axis_microvolt_per_K": {"best conducting": {"300 K": [772, 573, 376, 185], "600 K": [831, 632, 434, 236], "900 K": [868, 669, 471, 273]}, "second": {"300 K": [763, 565, 368, 182], "600 K": [841, 643, 445, 249], "900 K": [886, 688, 489, 293]}, "third": {"300 K": [null, null, null, 252], "600 K": [887, 688, 490, 288], "900 K": [911, 713, 514, 314]}}, "conductivity_over_relaxation_time_1e18_per_ohm_m_s": {"300 K": [0.0068, 0.068, 0.68, 6.5], "600 K": [0.0055, 0.055, 0.55, 5.3], "900 K": [0.0047, 0.047, 0.47, 4.6]}, "conductivity_over_relaxation_time_by_axis_1e18_per_ohm_m_s": {"best conducting": {"300 K": [0.0096, 0.096, 0.96, 9.0], "600 K": [0.007, 0.07, 0.69, 6.6], "900 K": [0.0054, 0.054, 0.54, 5.2]}, "second": {"300 K": [0.0076, 0.076, 0.75, 6.8], "600 K": [0.0056, 0.056, 0.55, 5.3], "900 K": [0.0047, 0.047, 0.46, 4.5]}, "third": {"300 K": [null, null, null, 3.7], "600 K": [0.004, 0.04, 0.4, 4.1], "900 K": [0.0039, 0.039, 0.39, 3.9]}}, "fermi_level_below_the_valence_band_top_eV": {"300 K": [-0.17, -0.11, -0.05, 0.02], "600 K": [-0.4, -0.28, -0.16, -0.03], "900 K": [-0.64, -0.46, -0.28, -0.1]}, "conductivity_mass_in_electron_masses": {"300 K": [4.1, 4.1, 4.2, 4.3], "600 K": [5.1, 5.1, 5.1, 5.3], "900 K": [6.0, 6.0, 6.0, 6.2]}, "seebeck_mass_in_electron_masses": {"300 K": [9.3, 9.3, 9.3, 9.3], "600 K": [7.8, 7.8, 7.7, 7.5], "900 K": [7.0, 7.0, 6.9, 6.8]}, "highest_power_factor_over_relaxation_time_1e10_W_per_m_K2_s": {"300 K": 25, "600 K": 34, "900 K": 39}, "doping_at_that_power_factor_per_cm3": {"300 K": 1e+21, "600 K": 1e+21, "900 K": 1e+21}, "seebeck_coefficient_at_that_power_factor_microvolt_per_K": {"300 K": 197, "600 K": 254, "900 K": 292}, "gap_of_these_bands_eV": 4.72}, "structure": {"cell": {"a": 5.917, "b": 5.917, "c": 8.355, "alpha": 89.8, "beta": 89.9, "gamma": 89.63}, "sites": [["Ba", "2i", 0.0051, 0.5111, 0.2501], ["Sr", "2i", 0.5017, 0.0177, 0.2496], ["Y", "1a", 0, 0, 0], ["Y", "1h", 0.5, 0.5, 0.5], ["Nb", "1b", 0, 0, 0.5], ["Nb", "1e", 0.5, 0.5, 0], ["O", "2i", 0.0631, 0.9779, 0.7351], ["O", "2i", 0.2118, 0.2596, 0.4852], ["O", "2i", 0.2386, 0.2904, 0.0116], ["O", "2i", 0.2621, 0.7925, 0.4565], ["O", "2i", 0.2964, 0.7661, 0.0425], ["O", "2i", 0.4539, 0.5432, 0.7648]], "relaxed_in": "r²SCAN", "starting_structure": "a calculated one from the Alexandria database"}, "ground_state": {"method": "r²SCAN", "program": "dft", "energy_above_hull_meV_per_atom": 13, "magnetic_order": "none"}, "notes_on_the_results": {"notes": ["The bands are r²SCAN's, corrected by a fit to HSE06's own levels at 40 k-points. Near the edges the fit misses a point that is left out of it by about 2 meV, on average.", "The bands have a gap of 4.72 eV, against a gap of 3.72 eV in r²SCAN with spin–orbit coupling.", "Within 0.3 eV of their top, the valence bands have maxima at the zone-boundary point k = (0.5, 0.5, 0) (one valley), at Γ (one valley, 0.05 eV lower), at a point near k = (0.12, 0, 0.1) (one valley, 0.09 eV lower), at Γ (one valley, 0.15 eV lower) and further off at other points. Here k is in the reciprocal axes of the conventional cell. Valleys with a barrier of under 15 meV between them count as one. Where two bands cross, the interpolation can make the crossing look like a valley.", "The sums count the calculated bands' states within 1.2 eV of the band edges, with BoltzTraP2's limit on the Fermi function's argument (fd._FD_XMAX) set to 60. For the second set, our script finds the mean squared velocity at each energy in bins of 0.005 meV, on up to eight randomly shifted k-meshes.", "BoltzTraP2 interpolated the bands from 1,910 k-points that symmetry leaves distinct, and misses further points near the edges by about 1 meV. The crystal's lattice planes lie up to 8.4 Å apart, so each k-point near a band edge was put on a line of 12 across the zone, at right angles to those planes. As a check, the sums were repeated with lines of half as many, and with a Fourier series that is smoother from one line to the next, each time with other random shifts. That changes the given tables of Seebeck coefficients and conductivities by 5% or less, with a coefficient's size taken as at least 86 μV/K and at most 500. Any that it changes by over 5%, or doesn't give, is null, as is an axis's coefficient wherever its conductivity is. So is any mass or power factor that rests on one, or itself changes by over 10%, or whose best doping isn't settled.", "The highest power factor is sought among the dopings of 10¹⁷ to 10²¹ per cm³ that give the coefficient the carriers' own sign, and leave the Fermi level within 0.5 eV of the gap. At 300, 600 and 900 K it is still rising at one of those limits."]}, "run_times": {"this_property": ["r²SCAN+SOC single point with band energies, 10 runs (20 atoms, 36 k-points): from 16 s (bands at 8 k-points) to 1.9 min (bands at 74 k-points) on 16 vCPUs, summing to 8.8 min.", "Gaussian-process model of a hybrid's correction to the bands, 3 runs: 4 to 7 s each on 4 vCPUs (AMD EPYC), summing to 16 s.", "HSE06+SOC single point with band energies, 3 runs (20 atoms, 18 k-points, light settings): from 70 s (bands at 12 k-points) to 1.9 min (bands at 9 k-points) on 32 vCPUs, summing to 5.0 min.", "r²SCAN+SOC single point with band energies, 15 runs (20 atoms, 36 k-points): from 52 s to 6.3 min (both of those: bands at 91 k-points) on 16 vCPUs (Intel Xeon), summing to 29 min.", "BoltzTraP2, band interpolation and Boltzmann transport, 3 runs (20 atoms, 23 bands): from 39 s (1,394 irreducible k-points) to 51 s (1,910 irreducible k-points) on 4 vCPUs (AMD EPYC), summing to 2.2 min.", "BoltzTraP2, band interpolation and search for valleys (20 atoms, 23 bands, 555 irreducible k-points): 9 s on 4 vCPUs (AMD EPYC).", "Together these used 13 vCPU-hours."]}}